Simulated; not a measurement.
{"formula": "Zr20Ge13", "space_group": "P2/m", "property": "electric field gradients and quadrupole couplings", "method": {"name": "r²SCAN", "program": "dft", "known_error": "In our tests on 74 crystals, 83 quadrupole couplings of various elements lay typically 10% from the measured ones, and within 25% four times in five, though small ones can be far off."}, "notes": ["The gradients are for atoms at rest. Vzz is the tensor's principal value of largest size. A coupling is the size of eQVzz/h, for the isotope's tabulated quadrupole moment Q (Stone, IAEA, INDC(NDS)-0833, 2021). A site's number counts its element's sites in the structure's order."], "caution": "Some of these results are doubtful; see the notes after them.", "structure": {"cell": {"a": 5.674, "b": 14.08, "c": 8.142, "beta": 90.02}, "sites": [["Zr", "2i", 0, 0.3339, 0], ["Zr", "2j", 0.5, 0.3355, 0], ["Zr", "2k", 0, 0.1672, 0.5], ["Zr", "2l", 0.5, 0.1686, 0.5], ["Zr", "2m", 0.2628, 0, 0.7365], ["Zr", "2n", 0.2501, 0.5, 0.2441], ["Zr", "4o", 0.2504, 0.375, 0.6256], ["Zr", "4o", 0.2602, 0.1335, 0.1325], ["Ge", "1a", 0, 0, 0], ["Ge", "2m", 0.2482, 0, 0.3887], ["Ge", "2n", 0.2484, 0.5, 0.8864], ["Ge", "4o", 0.248, 0.197, 0.8043], ["Ge", "4o", 0.2498, 0.3087, 0.3076]], "relaxed_in": "r²SCAN", "starting_structure": "a guess, made by putting other elements into another crystal's structure, and relaxing or resizing it with learned potentials"}, "values": {"sites": {"Zr1": {"Vzz_1e21_V_per_m2": 2.73, "asymmetry": 0.31, "isotope": "91Zr", "quadrupole_coupling_size_MHz": 11.6, "highest_NQR_line_MHz": 3.42}, "Zr2": {"Vzz_1e21_V_per_m2": 2.55, "asymmetry": 0.17, "isotope": "91Zr", "quadrupole_coupling_size_MHz": 10.8, "highest_NQR_line_MHz": 3.23}, "Zr3": {"Vzz_1e21_V_per_m2": 2.82, "asymmetry": 0.3, "isotope": "91Zr", "quadrupole_coupling_size_MHz": 12.0, "highest_NQR_line_MHz": 3.54}, "Zr4": {"Vzz_1e21_V_per_m2": 2.76, "asymmetry": 0.12, "isotope": "91Zr", "quadrupole_coupling_size_MHz": 11.7, "highest_NQR_line_MHz": 3.51}, "Zr5": {"Vzz_1e21_V_per_m2": 4.22, "asymmetry": 0.21, "isotope": "91Zr", "quadrupole_coupling_size_MHz": 18.0, "highest_NQR_line_MHz": 5.35}, "Zr6": {"Vzz_1e21_V_per_m2": -8.26, "asymmetry": 0.05, "isotope": "91Zr", "quadrupole_coupling_size_MHz": 35.1, "highest_NQR_line_MHz": 10.5}, "Zr7": {"Vzz_1e21_V_per_m2": -7.41, "asymmetry": 0.02, "isotope": "91Zr", "quadrupole_coupling_size_MHz": 31.6, "highest_NQR_line_MHz": 9.46}, "Zr8": {"Vzz_1e21_V_per_m2": 4.49, "asymmetry": 0.21, "isotope": "91Zr", "quadrupole_coupling_size_MHz": 19.1, "highest_NQR_line_MHz": 5.68}, "Ge1": {"Vzz_1e21_V_per_m2": -2.71, "asymmetry": 0.08, "Vzz_axis": "at 47° to its shortest bond (to Zr)", "isotope": "73Ge", "quadrupole_coupling_size_MHz": 12.8, "highest_NQR_line_MHz": 2.14}, "Ge2": {"Vzz_1e21_V_per_m2": 6.82, "asymmetry": 0.55, "Vzz_axis": "towards a neighbouring Zr", "isotope": "73Ge", "quadrupole_coupling_size_MHz": 32.3, "highest_NQR_line_MHz": 5.25}, "Ge3": {"Vzz_1e21_V_per_m2": 7.11, "asymmetry": 0.63, "Vzz_axis": "along a", "isotope": "73Ge", "quadrupole_coupling_size_MHz": 33.7, "highest_NQR_line_MHz": 5.43}, "Ge4": {"Vzz_1e21_V_per_m2": 6.18, "asymmetry": 0.95, "Vzz_axis": "towards a neighbouring Zr", "isotope": "73Ge", "quadrupole_coupling_size_MHz": 29.3, "highest_NQR_line_MHz": 4.5}, "Ge5": {"Vzz_1e21_V_per_m2": 8.04, "asymmetry": 0.31, "Vzz_axis": "along a", "isotope": "73Ge", "quadrupole_coupling_size_MHz": 38.1, "highest_NQR_line_MHz": 6.3}}}, "ground_state": {"method": "r²SCAN", "program": "dft", "energy_above_hull_meV_per_atom": 12, "magnetic_order": "none"}, "notes_on_the_results": {"notes": ["By Löwdin's projections, Ge2's p orbital along the axis of Vzz holds 1.00 electrons, and the two across it 1.09 each on average; Ge3's p orbital along the axis of Vzz holds 1.02 electrons, and the two across it 1.11 each on average; Ge5's p orbital along the axis of Vzz holds 1.01 electrons, and the two across it 1.11 each on average. These counts move charge from anions to cations, so they compare only between sites with like neighbours, and to about 0.03 electron. In our tests an imbalance of under 0.2 electron followed the gradient poorly.", "At Zr1, Zr2, Zr3, Zr4, Zr5, Zr6, Zr7 and Zr8, a coarser mesh of k-points may change the gradient by up to a quarter, or by 0.04 × 10²¹ V/m² where it is small.", "Where the asymmetry is near 1, Vzz's sign and axis say little."]}, "run_times": {"this_property": ["r²SCAN single point with electric field gradients, 2 runs (33 atoms): 41 s (105 k-points) and 65 s (162 k-points) on 16 vCPUs (AMD EPYC).", "r²SCAN single point (33 atoms, 144 k-points): 72 s on 16 vCPUs (AMD EPYC).", "Together these used 47 vCPU-minutes."]}}